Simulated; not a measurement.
{"formula": "Tl2BiAuBr6", "space_group": "P1", "property": "spin–orbit splittings at the band edges", "method": {"name": "r²SCAN with spin–orbit coupling", "program": "dft", "known_error": "In our tests on 11 semiconductors with no atom heavier than tellurium, r²SCAN's split-off energies were typically 5% under the measured ones (in Carrier and Wei, arXiv:cond-mat/0403409), while its gaps are usually too narrow, and its spin splittings have had only one test against measurement (Sakano et al., arXiv:1205.3005)."}, "notes": ["The bands, and so the gap, were made self-consistent with spin–orbit coupling, with no atom moved.", "Coordinates of k are in the reciprocal axes of the conventional cell.", "The remaining notes are on the crystal's structure and ground state.", "Without spin–orbit coupling, the gap in r²SCAN+rVV10 of a compound of Pb, Bi or Po can be far wider than the real one, as it is in PbTe and Bi₂Te₃.", "With spin–orbit coupling a gap in r²SCAN+rVV10 is usually too narrow, so it needn't be nearer the real one than the gap without."], "caution": "The crystal's structure or ground state is in some doubt; see the notes after the results.", "structure": {"cell": {"a": 7.751, "b": 7.487, "c": 7.828, "alpha": 119.29, "beta": 117.23, "gamma": 91.44}, "sites": [["Tl", "1a", 0, 0, 0], ["Tl", "1a", 0.4019, 0.3416, 0.8602], ["Bi", "1a", 0.7355, 0.1741, 0.4301], ["Au", "1a", 0.2146, 0.4779, 0.1842], ["Br", "1a", 0.068, 0.4297, 0.5008], ["Br", "1a", 0.386, 0.9798, 0.3931], ["Br", "1a", 0.5419, 0.9396, 0.9551], ["Br", "1a", 0.5661, 0.5341, 0.4535], ["Br", "1a", 0.8773, 0.4753, 0.9404], ["Br", "1a", 0.973, 0.9272, 0.5246]], "relaxed_in": "r²SCAN+rVV10", "starting_structure": "a calculated one from the Alexandria database"}, "values": {"r²SCAN_gap_without_the_coupling_eV": 2.61, "r²SCAN_gap_with_the_coupling_eV": 2.2, "valence_top_at": "near k = (0.42, −0.33, 0.25)", "conduction_bottom_at": "near k = (−0.04, 0.08, 0.04)", "valence_spin_splitting_meV": 65, "conduction_spin_splitting_meV": 78, "conduction_spin_splitting_coefficient_α_eV_Å": 0.41}, "ground_state": {"method": "r²SCAN+rVV10", "program": "dft", "energy_above_hull_meV_per_atom": 57, "magnetic_order": "none"}, "notes_on_the_results": {"notes": ["Without the coupling, neither edge is a threefold level that lies clear of the other bands, so no split-off energy is given.", "Spins at the valence edge: the band's two branches lie 65 meV apart, with their spins roughly along [0 3 −1]. The edge is a valley away from the k-points at which time reversal makes them meet, so it has no linear coefficient. Of such points the band comes nearest to the edge at the zone-boundary point k = (0.5, 0.5, −0.5), 48 meV lower, near which its branches part by 2αk, with α of 0.28 eV Å roughly along [1 0 −2], 0.14 roughly along [0 3 1], and next to nothing at right angles to both.", "Spins at the conduction edge: the band's two branches lie 78 meV apart. The edge lies 0.105 Å⁻¹ from Γ, where time reversal makes them meet, and 22 meV lower than the band there. Near Γ they part by 2αk, with a linear coefficient α of 0.41 eV Å roughly along [0 3 2], 0.11 roughly along [3 −1 3], and next to nothing at right angles to both. The spins keep mostly to one axis, roughly along [3 1 1]. Their component along it makes up 100% of their squared length, with each direction of k weighted by its splitting squared. But the spin–orbit field that splits the branches keeps less to one axis than the spins do, since they follow it more fully along some axes than along others. The field's share, which is the largest α² over the sum of α² along α's three principal axes, is 93%, and counts as the overall share. Rashba's pattern makes up 51% of the spins' squared length, with the same weights.", "The remaining notes are on the crystal's structure and ground state.", "The crystal's relaxation moved far from the starting structure.", "The crystal's strongest bonds, judged by their lengths, formed layers before its relaxation, and now form a three-dimensional network."]}, "run_times": {"this_property": ["r²SCAN single point (10 atoms, 3×3×3 k-mesh): 15 s on 4 vCPUs (Intel Xeon).", "r²SCAN single point (10 atoms, 5×5×5 k-mesh): 10 s on 16 vCPUs (Intel Xeon).", "r²SCAN single point with band energies, 2 runs (10 atoms, 3×3×3 k-mesh): 13 s (bands at 126 k-points) and 14 s (bands at 53 k-points) on 16 vCPUs (Intel Xeon).", "r²SCAN single point with band energies (10 atoms, 3×3×3 k-mesh, bands at 30 k-points): 28 s on 4 vCPUs (Intel Xeon).", "r²SCAN+SOC single point with band energies (10 atoms, 3×3×3 k-mesh, with a search for the band edges over many further k-points): 45 s on 16 vCPUs (Intel Xeon).", "Together these used 25 vCPU-minutes."]}}